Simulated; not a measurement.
{"formula": "BaYCuTe3", "space_group": "Cmcm", "property": "point defect", "of": {"defect": "Y on Cu's site"}, "method": {"name": "r²SCAN+rVV10 supercell at one k-point, searched from several starting structures in PBEsol, corrected for its size, and set against HSE06's band edges", "program": "VASP 6.6.1, with our DFT code for the band edges and the permittivity, and pydefect 0.10.1 for the correction"}, "notes": ["Charges from +2 to 0 were calculated, in a supercell of 48 atoms whose images lie 9.9 Å apart. There, at one mean-value k-point, away from Γ, VASP relaxed ten defect structures with PBEsol, and then, with r²SCAN+rVV10, the best at each charge that the defect held. A relaxation stops, often at its first step in the second functional, once it is predicted to gain under 4 meV more in the first or 8 meV in the second, and that gain is counted. One that runs out of steps may have up to 50 meV left. The size correction (after Kumagai and Oba) uses a static permittivity of 13.5 to 17.6 by axis.", "Only the nearest neighbours are listed, so longer bonds may be left out.", "The remaining notes are on the crystal's structure and ground state.", "r²SCAN+rVV10 puts Cu's and Ag's filled d levels too high, so such a compound's gap is typically 0.6 to 1.1 eV too narrow, and can close.", "With spin–orbit coupling a gap in r²SCAN+rVV10 is usually too narrow, so it needn't be nearer the real one than the gap without."], "caution": "Some of these results are doubtful; see the notes after them.", "values": {"host_band_gap_eV": 1.16, "stable_charges": [2, 1, 0], "further_charges_may_be_stable": true, "transition_levels": [{"charges": "+2/+1", "above_valence_band_eV": 1.04, "below_conduction_band_eV": 0.12, "kind": "shallow donor"}, {"charges": "+1/0", "above_valence_band_eV": 1.13, "below_conduction_band_eV": 0.03, "kind": "shallow donor"}], "formation_energy_with_fermi_level_at_valence_band_top_eV": {"+2": 1.2, "+1": 2.25, "0": 3.38}, "formation_energy_with_fermi_level_in_mid_gap_eV": 2.37, "growth_for_these_energies": {"favours_the_defect": "most", "chemical_potentials_from_elements_at_0_K_eV": {"Y": -3.45, "Cu": 0.0}, "in_equilibrium_with": ["elemental Cu", "solid BaTe from the Materials Project", "solid BaY₂Te₄ from the Materials Project"]}, "opposite_growth": {"chemical_potentials_from_elements_at_0_K_eV": {"Y": -4.44, "Cu": -0.08}, "in_equilibrium_with": ["solid BaTe from the Materials Project", "solid BaTe₂ from the Materials Project", "solid Cu₅Te₄ from our own calculations"], "adds_to_formation_energy_eV": 0.92}}, "structure": {"cell": {"a": 4.41, "b": 14.79, "c": 11.355}, "sites": [["Ba", "4c", 0, 0.2507, 0.25], ["Y", "4a", 0, 0, 0], ["Cu", "4c", 0, 0.5334, 0.25], ["Te", "4c", 0, 0.9306, 0.25], ["Te", "8f", 0, 0.3625, 0.5613]], "relaxed_in": "r²SCAN+rVV10", "starting_structure": "a measured one from the Crystallography Open Database"}, "ground_state": {"method": "r²SCAN+rVV10", "program": "our DFT code", "energy_above_hull_meV_per_atom": 0, "magnetic_order": "none"}, "notes_on_the_results": {"notes": ["Aligned by the mean electrostatic potential, HSE06's valence-band top lies 0.36 eV below r²SCAN+rVV10's, and its conduction-band bottom 0.06 eV above r²SCAN+rVV10's, whose gap is 0.74 eV with the supercell's settings. These values leave out spin–orbit coupling, which narrows the ground state's gap by 0.19 eV. Unless it is said below, a deep level stays put while those edges move, so its depth changes by that edge's shift.", "The level (+2/+1) is shallow: no deeper state of its electron was found by a search that began in PBEsol, and a hydrogen-like model with a calculated band mass of 0.51 free-electron masses binds it by roughly 0.12 eV. The level (+1/0) is shallow: no deeper state of its electron was found by a search that began in PBEsol, and a hydrogen-like model with a calculated band mass of 0.51 free-electron masses binds it by roughly 0.029 eV.", "At a charge of +2, it has 4 Te at 2.83 to 2.88 Å, where Cu had 4 Te at 2.64 to 2.68 Å.", "No run was made at a negative charge, since the search stops where PBEsol shows no level of the defect's own for more electrons, so such a state isn't ruled out."], "on_the_method": {"known_error": "This sort of defect wasn't checked systematically, but donors' levels deeper than 0.1 eV were 0.4 eV from measured ones on average, and anion vacancies' 0.6 eV; formation energies were 0.5 eV off for Schottky and Frenkel pairs, nearly all in halides, and a like calculation of neutral oxygen vacancies was 0.8 eV off."}}, "run_times": {"this_property": ["Our DFT code, r²SCAN single point, 2 runs (12 atoms): 10 s (24 k-points) and 18 s (120 k-points) on 4 vCPUs (AMD EPYC).", "Our DFT code, r²SCAN single point with band energies (12 atoms, 80 k-points, bands at 82 k-points): 15 s on 16 vCPUs (AMD EPYC).", "Our DFT code, r²SCAN single point with band energies (12 atoms, 80 k-points, bands at 17 k-points): 11 s on 4 vCPUs (AMD EPYC).", "Our DFT code, HSE06 single point with band energies (12 atoms, 48 k-points, bands at 1 k-point): 3.0 min on 16 vCPUs (AMD EPYC).", "Our DFT code, HSE06 single point (12 atoms, 48 k-points): 2.6 min on 16 vCPUs (AMD EPYC).", "Our DFT code, r²SCAN single point with band energies (12 atoms, 81 k-points, bands at 4 k-points): 20 s on 4 vCPUs (AMD EPYC).", "Our DFT code, r²SCAN DFPT Γ-point phonons, permittivity and Born charges with their ground state (12 atoms, 80 k-points, 605-point k-mesh for the density and further k-points of its own for the field's response): 2.7 min on 16 vCPUs (AMD EPYC).", "pydefect, finite-size charge corrections, 6 runs: 2 to 3 s each on 4 vCPUs (AMD EPYC), summing to 13 s.", "Its runs, timed or not, include those on the perfect crystal, and any on an element, but not those behind its hull of competing phases."]}}